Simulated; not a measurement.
{"formula": "KPaWO6", "space_group": "Imma", "property": "relaxed structure and formation energy", "method": {"name": "r²SCAN", "program": "dft", "known_error": "On compounds of Pa to Cm in our tests, with or without rVV10, it missed over 50 measured formation enthalpies by 0.07 to 0.08 eV per atom and 147 volumes by 2.2% on average. Its competing phases and elements may have used any of our builds. Put on one zero, their energies agreed within 0.13 meV per atom in nine of ten, but about one magnetic run in fifty ended in another state."}, "notes": ["The values with spin–orbit coupling rest on a further run, with no atom moved. All the others leave it out. With Pa to Cm we haven't tested the coupling's effect on the formation energy against measurement, and it can differ much between functionals and between programs.", "The hull is built from a list of measured and predicted phases of these elements, in the same method. Most of those were relaxed by a learned potential and then loosely by DFT, which in a few left the potential's cell as it was.", "In our tests the cohesive energies of 22 transition metals missed by 0.4 eV per atom on average, and a compound carries its elements' errors in proportion.", "In our tests the cohesive energies of Th to Cm missed by up to 1 eV per atom.", "A label such as O1 counts that element's sites, in the structure's order.", "The formation energy is relative to bcc K, tetragonal Pa, bcc W and O₂ molecules.", "Our list of phases has no other structure of this formula, so none was compared.", "Few compounds of Pa have been made, so a missing competing phase is likelier than usual.", "Protactinium has no stable isotope, so this crystal is radioactive.", "Where empty 5f levels set the gap, that in r²SCAN can be far narrower than a hybrid functional's, and we haven't tested it against measurement.", "With spin–orbit coupling a gap in r²SCAN is usually too narrow, so it needn't be nearer the real one than the gap without."], "values": {"formation_energy_eV_per_atom": -2.868, "energy_above_hull_meV_per_atom": 92, "cohesive_energy_eV_per_atom": 6.45, "band_gap_eV": 2.46, "gap_is_direct": true, "least_direct_gap_eV": 2.46, "density_g_per_cm3": 5.76, "volume_Å3_per_atom": 17.62, "magnetic_order": "none", "formation_energy_with_spin_orbit_eV_per_atom": -2.875, "band_gap_with_spin_orbit_eV": 2.26, "least_direct_gap_with_spin_orbit_eV": 2.26, "dimensions_of_bonding": 3, "is_polar": false, "nearest_neighbours_Å": {"W–O": 1.91, "Pa–O": 2.15, "K–O": 2.9}, "neighbours": {"K": "5 O (1 at 2.90 and 4 at 3.36 Å) [KO₅ square pyramid; 6 more O at 3.79 Å]", "Pa": "6 O (2 at 2.15 and 4 at 2.18 Å) [PaO₆ octahedron]", "W": "6 O at 1.91 Å [WO₆ octahedron]", "O1": "2 W at 1.91 Å (152° apart)", "O2": "2 Pa at 2.15 Å (131° apart) and 1 K at 2.90 Å", "O3": "1 W at 1.91 Å, 1 Pa at 2.18 Å and 1 K at 3.36 Å"}, "shortest_distances_of_other_pairs_Å": {"W–W": 3.71, "Pa–W": 3.84, "Pa–Pa": 3.91}, "lowest_mixture_of_other_formulas": [{"formula": "K2W2O7", "space_group": "P2_1/c", "share_of_atoms": 0.611, "formation_energy_eV_per_atom": -2.396, "structure_is_from": "the Materials Project"}, {"formula": "Pa2O5", "space_group": "R-3m", "share_of_atoms": 0.389, "formation_energy_eV_per_atom": -3.848, "structure_is_from": "our own calculations"}], "energy_above_that_mixture_meV_per_atom": 92}, "structure": {"cell": {"a": 7.414, "b": 7.819, "c": 10.942}, "sites": [["K", "4e", 0, 0.25, 0.653], ["Pa", "4a", 0, 0, 0], ["W", "4c", 0.25, 0.25, 0.25], ["O", "4e", 0, 0.25, 0.2929], ["O", "4e", 0, 0.25, 0.9179], ["O", "16j", 0.2059, 0.076, 0.1315]], "relaxed_in": "r²SCAN", "before_relaxation": {"source": "a calculated one from the Alexandria database", "space_group": "Imma", "cell": {"a": 7.522, "b": 7.89, "c": 11.071}, "sites": [["K", "4e", 0, 0.25, 0.6535], ["Pa", "4a", 0, 0, 0], ["W", "4c", 0.25, 0.25, 0.25], ["O", "4e", 0, 0.25, 0.2961], ["O", "4e", 0, 0.25, 0.9202], ["O", "16j", 0.2035, 0.0745, 0.1311]]}}, "notes_on_the_results": {"notes": ["DFT reaches this structure both by itself and after a learned potential has taken the relaxation's first steps. No distortion of lower symmetry was looked for, except any that an order of spins or orbitals brings, so the crystal may be unstable against one.", "Through its 6 O, Pa shares corners with 2 Pa (Pa–O–Pa 131°) and 4 W. Through its 6 O, W shares corners with 4 Pa and 2 W (W–O–W 152°). That count leaves out K.", "No moments survive from a start with parallel spins.", "The band gap is direct, at the zone-boundary point k = (0, 0, 1). Here k is in the reciprocal axes of the conventional cell."]}, "run_times": {"relaxation_and_ground_state": ["The learned potential PET-MAD, first guess at the structure, which DFT may not use (18 atoms): 9 s on 4 vCPUs (AMD EPYC).", "r²SCAN single point, 4 runs (18 atoms): from 18 s (3×3×3 k-mesh) to 39 s (5×5×5 k-mesh) on 4 vCPUs (Intel Xeon), summing to 1.9 min.", "r²SCAN relaxation, 2 runs (18 atoms, 3×3×3 k-mesh): 29 s (4 steps) and 43 s (7 steps) on 4 vCPUs (Intel Xeon).", "r²SCAN single point with band energies (18 atoms, 3×3×3 k-mesh, bands at 56 k-points): 13 s on 16 vCPUs (Intel Xeon).", "r²SCAN single point with band energies (18 atoms, 3×3×3 k-mesh, bands at 14 k-points): 19 s on 4 vCPUs (Intel Xeon).", "r²SCAN+SOC single point with band energies, 2 runs (18 atoms, 3×3×3 k-mesh): 8 s (bands at 10 k-points) and 18 s (with a search for the band edges over many further k-points) on 16 vCPUs.", "Together these used 24 vCPU-minutes."]}}